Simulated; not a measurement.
{"formula": "Ba3Zn8", "space_group": "Immm", "property": "relaxed structure and formation energy", "method": {"name": "r²SCAN", "program": "dft", "known_error": "On alloys and other crystals with few anions or none in our tests, it missed measured formation enthalpies by 0.05 eV per atom and volumes by 1.5% on average. Its competing phases and elements may have used any of our builds. Put on one zero, their energies agreed within 0.13 meV per atom in nine of ten, but about one magnetic run in fifty ended in another state."}, "notes": ["A learned potential took the relaxation's first steps, and DFT finished it. No distortion of lower symmetry was looked for, except any that an order of spins or orbitals brings, so the crystal may be unstable against one.", "The hull is built from a list of measured and predicted phases of these elements, in the same method. Most of those were relaxed by a learned potential and then loosely by DFT, which in a few left the potential's cell as it was.", "The states at the Fermi level are averaged over about 0.1 eV.", "A label such as Ba1 counts that element's sites, in the structure's order.", "The formation energy is relative to bcc Ba and hcp Zn.", "Our list of phases has no other structure of this formula, so none was compared."], "structure": {"cell": {"a": 4.556, "b": 4.562, "c": 26.802}, "sites": [["Ba", "2a", 0, 0, 0], ["Ba", "4j", 0.5, 0, 0.3479], ["Zn", "4i", 0, 0, 0.2494], ["Zn", "4i", 0, 0, 0.4492], ["Zn", "4j", 0.5, 0, 0.1013], ["Zn", "4j", 0.5, 0, 0.2024]], "relaxed_in": "r²SCAN", "before_relaxation": {"source": "a calculated one from the Alexandria database", "space_group": "Immm", "cell": {"a": 4.511, "b": 4.617, "c": 27.602}, "sites": [["Ba", "2a", 0, 0, 0], ["Ba", "4j", 0.5, 0, 0.3482], ["Zn", "4i", 0, 0, 0.2496], ["Zn", "4i", 0, 0, 0.4493], ["Zn", "4j", 0.5, 0, 0.1002], ["Zn", "4j", 0.5, 0, 0.2003]]}}, "values": {"formation_energy_eV_per_atom": -0.197, "energy_above_hull_meV_per_atom": 43, "cohesive_energy_eV_per_atom": 1.82, "band_gap_eV": 0.0, "states_at_fermi_level_per_eV_per_atom": 0.69, "unenhanced_sommerfeld_coefficient_mJ_per_K2_per_mol_of_atoms": 1.63, "density_g_per_cm3": 5.57, "volume_Å3_per_atom": 25.32, "magnetic_order": "none", "dimensions_of_bonding": 3, "is_polar": false, "nearest_neighbours_Å": {"Zn–Zn": 2.6, "Ba–Zn": 3.46}, "neighbours": {"Ba1": "12 Zn (8 at 3.50 and 4 at 3.54 Å)", "Ba2": "14 Zn at 3.46 to 3.54 Å", "Zn1": "4 Zn (2 at 2.60 and 2 at 2.62 Å) and 4 Ba (2 at 3.46 and 2 at 3.49 Å) [4 more Zn at 3.22 Å]", "Zn2": "3 Zn (2 at 2.65 and 1 at 2.72 Å) and 6 Ba (4 at 3.50 and 2 at 3.54 Å)", "Zn3": "3 Zn (2 at 2.65 and 1 at 2.71 Å) and 6 Ba (4 at 3.50 and 2 at 3.54 Å)", "Zn4": "5 Zn (2 at 2.60, 2 at 2.62 and 1 at 2.71 Å) and 4 Ba at 3.49 Å"}, "lowest_mixture_of_other_formulas": [{"formula": "BaZn5", "space_group": "Cmcm", "share_of_atoms": 0.545, "formation_energy_eV_per_atom": -0.26, "structure_is_from": "the Materials Project"}, {"formula": "Ba2Zn3", "space_group": "Immm", "share_of_atoms": 0.455, "formation_energy_eV_per_atom": -0.215, "structure_is_from": "Alexandria"}], "energy_above_that_mixture_meV_per_atom": 43}, "notes_on_the_results": {"notes": ["The relaxed crystal is itself among the listed phases, one from Alexandria.", "No lower state came from starting with parallel spins."]}, "run_times": {"relaxation_and_ground_state": ["The learned potential PET-MAD, first guess at the structure, which DFT may not use (11 atoms): 14 s on 4 vCPUs (AMD EPYC).", "r²SCAN single point, 5 runs (11 atoms): from 15 s (35 k-points, spin-polarised) to 25 s (324 k-points) on 4 vCPUs, summing to 1.7 min.", "r²SCAN relaxation, 2 runs (11 atoms): 25 s (128 k-points, 6 steps) and 25 s (324 k-points, 4 steps) on 4 vCPUs.", "r²SCAN single point with band energies (11 atoms, 144 k-points, bands at 142 k-points): 45 s on 4 vCPUs (Intel Xeon).", "Together these used 14 vCPU-minutes."]}}